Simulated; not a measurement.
{"molecule": "SiH2(NCMe)", "what": "The cross section and rate for the ionisation of (acetonitrile)dihydridosilicon by electrons, with its polarisability, in the gas", "formula": "C2H5NSi", "ligands": {"NCMe": "acetonitrile"}, "about": "Each species is calculated as one molecule in vacuum, in its lowest form found. Molecules are chosen to fill series, and some have never been made.", "note": "SiH2(NCMe) has 1 further Si–C contact at a bonding distance (1.78 Å).", "series": ["The ions of MH2(NCMe), in the gas", "The ions of SiH2L (L neutral), in the gas"], "method": {"structure": "The lowest form found of the neutral, a singlet, from starts that the learned potential OrbMol-v2 proposed. It was relaxed in ωB97X-D3(BJ), in PySCF.", "cross_section": "The binary-encounter-Bethe (BEB) model of Kim and Rudd (Phys. Rev. A 50, 3954), a formula with no fitted constant, on the binding and kinetic energies of Hartree–Fock orbitals from PySCF 2.15.1. Those are in def2-TZVP. The level with the largest share (98%) of the orbital that ωB97X-D3(BJ)'s ion lacks is moved to ωB97M-V's vertical ionisation energy, as is any that lies above that, and the others keep Hartree–Fock's energies, which are often too deep. The rates depend strongly on those levels, so they're rougher than the peak. It's the total over all the ions that a collision gives, but leaves out excitation followed by autoionisation. Orbitals of like energies are listed together. Atoms beyond Ne have that basis uncontracted, and SBKJC core potentials, after Huo and Kim (Chem. Phys. Lett. 319, 576). Ionisation from those cores is left out.", "on_G₀W₀'s_levels": "The same sum, on ωB97X-D3(BJ)'s orbitals in that basis, with their binding energies from PySCF's G₀W₀ (density-fitted, by analytic continuation), and with no level moved. Each estimates a band of the photoelectron spectrum, without spin–orbit coupling, though beyond about 20 eV a real band often breaks up into satellites. Levels that DFT puts deeper than 40 eV only keep DFT's energies, and are marked so. A level's make-up is Löwdin's, in the free atoms' orbitals.", "dipole_and_polarisability": "ωB97M-V without its VV10 term, in PySCF, with all electrons in x2c-TZVPPall and diffuse functions. The polarisability is the electronic part alone, from the dipole in small static fields."}, "checks_against_measurements": ["On 13 measured peak cross sections of main-group molecules (etchants, CO2 and halides of Si, Ga, Ge and Sn), BEB on Hartree–Fock's levels is off by a mean of 1.54 Å² (20.6%), and it misses the limits that were set beforehand (20% in values, 50% in their differences, and 85% of those with the right sign). Its mean signed error is -9.8%, and its largest is 3.71 Å². Its differences between related molecules are 38% off, and 10 of the 11 that are clearly not zero have the right sign. On those 13, BEB on G₀W₀'s levels is off by 22.7%, and misses the limits too. On 7 more (alcohols, oxides of nitrogen and C2H2), which are too few to judge, the two are off by 12.5% and 20.6%, or 16.1% and 19.5% with a rough value for SiMe4.", "The rates, and the cross sections away from the peak, aren't checked.", "On 240 measured photoelectron bands up to 20 eV, of 50 small closed-shell molecules with no metal (matched in order), G₀W₀ is off by a mean of 0.24 eV (1.6%) and at most 1.0 eV, which passes the limit of 3% that was set beforehand. On 58 measured first bands of closed shells, many with heavy atoms, G₀W₀ is off by a mean of 0.15 eV (1.3%) and at most 0.5 eV, which passes the limit of 3% that was set beforehand. Radicals' aren't checked.", "On 16 measured polarisabilities (of hydrides, halides, three metallocenes and OsO4), ωB97M-V is off by a mean of 0.31 Å³ (3.6%), which passes the limit of 6% that was set beforehand, as do its trends. It had no case like this one, so this counts as unchecked."], "vertical_ionisation_energy_eV": {"ωB97M-V": 8.72, "PBE0-D3(BJ)": 8.65, "r²SCAN-D4": 8.61, "B2GP-PLYP-D3(BJ)": 8.68, "CCSD(T)": 8.76}, "Hartree–Fock_orbitals_[binding_eV,kinetic_eV,electrons]": [[9.3, 34.9, 2, "moved to the ionisation energy"], [11.6, 31.3, 2], [13.4, 36.5, 2], [14.2, 17.9, 2], [15.5, 38.9, 2], [16.1, 24.4, 4], [18.9, 38.0, 2], [19.5, 23.2, 2], [27.1, 37.0, 2], [33.5, 49.7, 2], [306.3, 435.9, 4], [423.3, 602.1, 2]], "BEB_cross_section_Å²": {"10 eV": 0.225, "12 eV": 0.611, "15 eV": 1.49, "20 eV": 3.62, "30 eV": 6.93, "50 eV": 9.54, "70 eV": 10.0, "100 eV": 9.71, "200 eV": 7.62, "500 eV": 4.42, "1000 eV": 2.67}, "its_peak": {"eV": 72, "Å²": 10.0}, "BEB_rate_coefficient_for_Maxwellian_electrons_m³_per_s": {"kT = 2 eV": {"value": 3.3e-16, "with_the_methods'_highest_and_lowest_ionisation_energies": [3.2e-16, 3.5e-16]}, "kT = 3 eV": {"value": 2.3e-15, "with_the_methods'_highest_and_lowest_ionisation_energies": [2.3e-15, 2.4e-15]}, "kT = 5 eV": {"value": 1.4e-14, "with_the_methods'_highest_and_lowest_ionisation_energies": [1.4e-14, 1.4e-14]}, "kT = 10 eV": {"value": 7e-14, "with_the_methods'_highest_and_lowest_ionisation_energies": [7e-14, 7.1e-14]}}, "on_G₀W₀'s_levels": {"G₀W₀_levels_[binding_eV,kinetic_eV,electrons,make-up]": [[8.8, 35.8, 2, "45% N 2p, 26% Si 3p"], [11.5, 31.2, 2, "35% N 2p, 33% H 1s"], [12.5, 38.3, 2, "39% N 2p, 27% C 2p"], [13.6, 20.1, 2, "41% H 1s, 29% Si 3p"], [14.1, 39.7, 2, "37% C 2p, 28% N 2p"], [15.3, 25.0, 4, "52% C 2p, 30% H 1s"], [17.1, 41.5, 2, "36% C 2p, 22% C 2s"], [17.8, 19.6, 2, "33% Si 3s, 25% H 1s"], [23.9, 37.9, 2, "48% C 2s, 26% H 1s"], [28.4, 50.2, 2, "38% N 2s, 26% C 2s"], [280.4, 435.4, 4, "99% C 1s", "DFT's"], [392.0, 601.4, 2, "100% N 1s", "DFT's"]], "BEB_cross_section_Å²": {"10 eV": 0.193, "12 eV": 0.576, "15 eV": 1.63, "20 eV": 4.13, "30 eV": 7.69, "50 eV": 10.4, "70 eV": 10.9, "100 eV": 10.5, "200 eV": 8.18, "500 eV": 4.73, "1000 eV": 2.85}, "its_peak": {"eV": 70, "Å²": 10.9}, "BEB_rate_coefficient_for_Maxwellian_electrons_m³_per_s": {"kT = 2 eV": 3.3e-16, "kT = 3 eV": 2.4e-15, "kT = 5 eV": 1.5e-14, "kT = 10 eV": 7.8e-14}, "agreement": "Its first level, at 8.84 eV, is 1% above ωB97M-V's vertical ionisation energy. Its peak is 9% above that on Hartree–Fock's levels, and its rate at kT = 3 eV is 6% above theirs."}, "in_ωB97M-V": {"dipole_moment_D": 2.15, "mean_polarisability_Å³": 8.81}, "atoms_in_ωB97X-D3(BJ)_Å": "Si 0.000 0.000 0.000; H -0.130 -0.777 1.247; H -0.440 -0.740 -1.198; C 2.158 2.375 -0.236; C 0.975 1.484 -0.101; N -0.264 1.761 0.061; H 2.877 2.158 0.557; H 2.657 2.185 -1.190; H 1.851 3.422 -0.181", "run_times": ["ωB97X-D3(BJ) relaxations of a neutral species, with its vibrations, and its single points in four functionals and with spin–orbit coupling, and its ions at that structure, its Hartree–Fock orbitals and its dipole in small fields, in PySCF (9 atoms): 230 s on 4 vCPUs (AMD EPYC).", "ωB97X-D3(BJ) single points of a neutral and its cation, with the neutral's Hartree–Fock orbitals and G0W0 levels, in PySCF (9 atoms): 26 s on 4 vCPUs (AMD EPYC)."]}